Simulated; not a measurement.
{"formula": "NaLi2Tl3Br6", "space_group": "C2/m", "property": "Bader charges", "method": {"name": "r²SCAN+rVV10, with Bader's analysis of the density", "program": "our DFT code", "known_error": "In our tests on over 100 crystals, our DFT code's and VASP's mean charges of an element differed by 0.01 e in the median, and by about 0.3 e at most, in perchlorates, where our DFT code's match a calculation with all the electrons."}, "notes": ["A Bader charge is not an oxidation state: in a salt it's usually smaller, and in an alloy it also counts how the atoms share the space.", "Our own script averages the atoms' charges, and gives any maximum of the density on a bond between two like atoms of a non-metal or metalloid to those atoms.", "The values leave out spin–orbit coupling.", "The remaining notes are on the crystal's structure and ground state.", "Without spin–orbit coupling, the gap in r²SCAN+rVV10 of a halide of Tl or Pb is typically about 10% too narrow.", "With spin–orbit coupling a gap in r²SCAN+rVV10 is usually too narrow, so it needn't be nearer the real one than the gap without."], "structure": {"cell": {"a": 19.179, "b": 4.194, "c": 8.894, "beta": 108.76}, "sites": [["Na", "2a", 0, 0, 0], ["Li", "4i", 0.3287, 0, 0.6624], ["Tl", "2c", 0, 0, 0.5], ["Tl", "4i", 0.3379, 0, 0.1775], ["Br", "4i", 0.1645, 0, 0.1088], ["Br", "4i", 0.179, 0, 0.5518], ["Br", "4i", 0.4794, 0, 0.7623]], "relaxed_in": "r²SCAN+rVV10", "starting_structure": "a calculated one from the Alexandria database"}, "values": {"mean_charges_e": {"Na": 0.87, "Li": 0.92, "Tl": 0.65, "Br": -0.78}, "mean_basin_volumes_Å3": {"Na": 9.5, "Li": 4.2, "Tl": 31.0, "Br": 38.0}}, "ground_state": {"method": "r²SCAN+rVV10", "program": "our DFT code", "energy_above_hull_meV_per_atom": 44, "magnetic_order": "none"}, "run_times": {"this_property": ["Our DFT code, r²SCAN+rVV10 single point with Bader charges (12 atoms, 135 k-points): 12 s on 16 vCPUs (Intel Xeon)."]}}